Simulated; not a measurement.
{"formula": "Ca3PtSn5", "space_group": "P-62m", "property": "relaxed structure and formation energy", "method": {"name": "r²SCAN", "program": "dft", "known_error": "On alloys and other crystals with few anions or none in our tests, it missed measured formation enthalpies by 0.05 eV per atom and volumes by 1.5% on average. Its competing phases and elements may have used any of our builds. Put on one zero, their energies agreed within 0.13 meV per atom in nine of ten, but about one magnetic run in fifty ended in another state."}, "notes": ["A learned potential took the relaxation's first steps, and DFT finished it. No distortion of lower symmetry was looked for, except any that an order of spins or orbitals brings, so the crystal may be unstable against one.", "The values with spin–orbit coupling rest on a further run, with no atom moved. All the others leave it out.", "The hull is built from a list of measured and predicted phases of these elements, in the same method. Most of those were relaxed by a learned potential and then loosely by DFT, which in a few left the potential's cell as it was.", "In our tests the cohesive energies of 22 transition metals missed by 0.4 eV per atom on average, and a compound carries its elements' errors in proportion.", "The states at the Fermi level are averaged over about 0.1 eV.", "A label such as Sn1 counts that element's sites, in the structure's order.", "The formation energy is relative to fcc Ca, fcc Pt and grey Sn.", "Our list of phases has no other structure of this formula, so none was compared.", "r²SCAN puts grey tin, the reference for Sn, about 0.1 eV per atom too far below white tin, the metal (against the real difference in Mehl et al., arXiv:2010.07168). So a metal's formation energy can be about 0.1 eV too high for each Sn atom, as our fit to measured intermetallics also finds, with a wide scatter. That changes its energy above the hull only where elemental Sn is a competing phase."], "values": {"formation_energy_eV_per_atom": -0.653, "energy_above_hull_meV_per_atom": 46, "cohesive_energy_eV_per_atom": 3.79, "band_gap_eV": 0.0, "states_at_fermi_level_per_eV_per_atom": 0.37, "unenhanced_sommerfeld_coefficient_mJ_per_K2_per_mol_of_atoms": 0.88, "density_g_per_cm3": 6.42, "volume_Å3_per_atom": 26.11, "magnetic_order": "none", "formation_energy_with_spin_orbit_eV_per_atom": -0.644, "band_gap_with_spin_orbit_eV": 0.0, "states_at_fermi_level_with_spin_orbit_per_eV_per_atom": 0.37, "dimensions_of_bonding": 3, "is_polar": false, "nearest_neighbours_Å": {"Pt–Sn": 2.89, "Ca–Pt": 3.06, "Sn–Sn": 3.06}, "neighbours": {"Ca": "1 Pt at 3.06 Å and 10 Sn (4 at 3.28, 4 at 3.48 and 2 at 3.67 Å)", "Pt": "6 Sn at 2.89 Å and 3 Ca at 3.06 Å", "Sn1": "3 Sn at 3.06 Å and 6 Ca at 3.28 Å", "Sn2": "2 Pt at 2.89 Å, 4 Sn (2 at 3.06 and 2 at 3.16 Å) and 6 Ca (4 at 3.48 and 2 at 3.67 Å)"}, "lowest_mixture_of_other_formulas": [{"formula": "CaSn2", "space_group": "R-3m", "share_of_atoms": 0.667, "formation_energy_eV_per_atom": -0.548, "structure_is_by_analogy": true}, {"formula": "CaPtSn", "space_group": "Pnma", "share_of_atoms": 0.333, "formation_energy_eV_per_atom": -1.0, "structure_is_from": "the Materials Project"}], "energy_above_that_mixture_meV_per_atom": 46}, "structure": {"cell": {"a": 7.788, "c": 4.475}, "sites": [["Ca", "3f", 0.3927, 0, 0], ["Pt", "1a", 0, 0, 0], ["Sn", "2d", "1/3", "2/3", 0.5], ["Sn", "3g", 0.7656, 0, 0.5]], "relaxed_in": "r²SCAN", "before_relaxation": {"source": "a calculated one from the Alexandria database", "space_group": "P-62m", "cell": {"a": 7.868, "c": 4.462}, "sites": [["Ca", "3f", 0.3918, 0, 0], ["Pt", "1a", 0, 0, 0], ["Sn", "2d", "1/3", "2/3", 0.5], ["Sn", "3g", 0.7638, 0, 0.5]]}}, "notes_on_the_results": {"notes": ["The relaxed crystal is itself among the listed phases, one from Alexandria.", "No moments survive from a start with parallel spins."]}, "run_times": {"relaxation_and_ground_state": ["The learned potential PET-MAD, first guess at the structure, which DFT may not use (9 atoms): 13 s on 4 vCPUs (AMD EPYC).", "r²SCAN single point, 4 runs (9 atoms): from 10 s (200 k-points, light settings) to 21 s (539 k-points) on 4 vCPUs (AMD EPYC), summing to 66 s.", "r²SCAN relaxation (9 atoms, 225 k-points, 5 steps): 26 s on 4 vCPUs (AMD EPYC).", "r²SCAN single point with band energies (9 atoms, 225 k-points, bands at 116 k-points): 14 s on 16 vCPUs (AMD EPYC).", "r²SCAN single point with density of states (9 atoms, 112 k-points, 896-point k-mesh for the density of states): 33 s on 4 vCPUs (AMD EPYC).", "r²SCAN+SOC single point with density of states (9 atoms, 112 k-points, 896-point k-mesh for the density of states): 32 s on 16 vCPUs (AMD EPYC).", "Together these used 21 vCPU-minutes."]}}